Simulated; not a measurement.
{"formula": "Bi2FeO(SeO3)2Cl3", "space_group": "P2_1/m", "property": "refractive index and optical absorption", "method": {"name": "r²SCAN+U+rVV10 by independent particles, moved to HSE06's gap, without excitons, local fields, phonons or spin–orbit coupling", "program": "dft", "known_error": "We have no test on magnets, and in our tests on 54 other crystals with direct gaps over 1.2 eV, it missed the refractive index measured below the gap by 3% on average."}, "notes": ["In a magnet one shift for all transitions is crude, and those within an ion's own shell, which colour many such crystals, are missing. Local fields would lower the index and the absorption most for light polarised perpendicular to its layers. In our tests on four layered semiconductors, that index less the one within the layers was 0.2 to 0.6 too high, so a large birefringence may be half the real one, and a small one many times too small or of the wrong sign. If p, d or f levels of Bi form a band edge, spin–orbit coupling mixes them, which can brighten a weak or forbidden transition, though not one that parity forbids.", "Spin–orbit coupling, which is left out, narrows the band gap by an estimated 0.10 eV, and may move the onsets by as much.", "The onsets share the error of HSE06's gap. In our tests on 44 magnetic insulators of 3d metals, HSE06 missed the measured gap, mostly an edge of absorption, by 0.7 eV on average, and was usually too wide.", "Coordinates of k are in the reciprocal axes of the conventional cell.", "The remaining notes are on the crystal's structure and ground state.", "In our tests on oxides, the gap in r²SCAN with a U missed measured ones by 0.5 eV on average, and was about as often too wide as too narrow.", "r²SCAN+U+rVV10 can choose the wrong magnetic order, or give one to a crystal that really has none."], "values": {"refractive_index_at_long_wavelengths": 2.19, "electronic_permittivity": 4.81, "refractive_index_at_589_nm": 2.28, "refractive_index_at_589_nm_by_polarisation": {"at 49° from c": 2.24, "along b": 2.29, "at 32° from a": 2.31}, "birefringence_at_long_wavelengths": 0.058, "birefringence_at_589_nm": 0.07, "abbe_number": 16, "onset_of_direct_absorption_at_1_per_μm_eV": 3.12, "onset_above_band_gap_eV": 0.04, "onset_of_direct_absorption_at_10_per_μm_eV": 4.02, "direct_absorption_at_589_nm_per_μm": 0, "efficiency_of_an_ideal_solar_cell_0.5_μm_thick_by_direct_absorption_percent": 3.2}, "structure": {"cell": {"a": 8.518, "b": 7.123, "c": 8.599, "beta": 107.11}, "sites": [["Bi", "2e", 0.2176, 0.25, 0.7717], ["Bi", "2e", 0.3083, 0.25, 0.2605], ["Fe", "2a", 0, 0, 0], ["Se", "2e", 0.7584, 0.25, 0.6781], ["Se", "2e", 0.8935, 0.25, 0.2889], ["Cl", "2e", 0.48, 0.25, 0.0275], ["Cl", "4f", 0.3824, 0.0142, 0.6182], ["O", "2e", 0.099, 0.25, 0.3759], ["O", "2e", 0.1059, 0.25, 0.0187], ["O", "2e", 0.934, 0.25, 0.6288], ["O", "4f", 0.1294, 0.5616, 0.8436], ["O", "4f", 0.2068, 0.562, 0.185]], "relaxed_in": "r²SCAN+U+rVV10 (U = 2.5 eV on Fe)", "starting_structure": "a measured one from the Crystallography Open Database"}, "ground_state": {"method": "r²SCAN+U+rVV10", "program": "dft", "energy_above_hull_meV_per_atom": 0, "magnetic_order": "antiferromagnetic"}, "notes_on_the_results": {"notes": ["Every transition is moved up by 0.78 eV, which makes the least direct gap 3.11 eV, as in HSE06. The band gap in HSE06 is 3.09 eV, and without phonons nothing is absorbed between the two.", "The transition across r²SCAN+U+rVV10's least direct gap, at the zone-boundary point k = (0.5, 0.5, −0.5), is weak: its Kane energy 2|p|²/m is 0.03 eV, as a mean over polarisations. The first transition at that point whose mean Kane energy is 1 eV or more lies 1.93 eV higher.", "The polarisations' onsets lie close together: their spread, from where one reaches 1 per μm to where all do, is 0.06 eV.", "Up to 10 eV, the mean ε₂, smoothed by 0.1 eV, has a peak of 7.8 at 6.3 eV.", "Sunlight (AM1.5G) offers 1.4 mA/cm² above the band gap of 3.09 eV, of which a film 500 nm thick on a mirror, with no reflection at its front, absorbs 1.3. With only the radiative loss of a perfect absorber with that gap, a film's efficiency would be 3.2%."]}, "run_times": {"this_property": ["HSE06 single point with band energies (30 atoms, 18 k-points, bands at 8 k-points, spin-polarised): 99 s on 16 vCPUs (AMD EPYC).", "r²SCAN+U+rVV10 single point with independent-particle optics (30 atoms, 90 k-points, 252 bands, k·p interpolation between the k-points, spin-polarised): 3.0 min on 16 vCPUs (AMD EPYC).", "r²SCAN+U+rVV10 single point with independent-particle optics (30 atoms, 90 k-points, 1 k-point for the optics, 55 empty bands, spin-polarised): 2.5 min on 16 vCPUs (AMD EPYC).", "Together these used 1.9 vCPU-hours."]}}